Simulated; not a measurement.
{"formula": "CaAgCl3", "space_group": "C2/m", "property": "Bader charges", "method": {"name": "r²SCAN+rVV10, with Bader's analysis of the density", "program": "our DFT code", "known_error": "In our tests on over 100 crystals, our DFT code's and VASP's mean charges of an element differed by 0.01 e in the median, and by about 0.3 e at most, in perchlorates, where our DFT code's match a calculation with all the electrons."}, "notes": ["A Bader charge is not an oxidation state: in a salt it's usually smaller, and in an alloy it also counts how the atoms share the space.", "Our own script averages the atoms' charges, and gives any maximum of the density on a bond between two like atoms of a non-metal or metalloid to those atoms.", "The remaining notes are on the crystal's structure and ground state.", "r²SCAN+rVV10 puts Cu's and Ag's filled d levels too high, so such a compound's gap is typically 1 to 2 eV too narrow, and can close."], "structure": {"cell": {"a": 7.129, "b": 12.4, "c": 6.347, "beta": 113.17}, "sites": [["Ag", "4i", 0.0927, 0, 0.252], ["Ca", "4g", 0, 0.3315, 0], ["Cl", "4i", 0.267, 0, 0.7446], ["Cl", "8j", 0.2354, 0.3226, 0.7513]], "relaxed_in": "r²SCAN+rVV10", "starting_structure": "a calculated one from the Alexandria database"}, "values": {"mean_charges_e": {"Ag": 0.58, "Ca": 1.6, "Cl": -0.73}, "mean_basin_volumes_Å3": {"Ag": 21.4, "Ca": 13.1, "Cl": 31.3}}, "ground_state": {"method": "r²SCAN+rVV10", "program": "our DFT code", "energy_above_hull_meV_per_atom": 35, "magnetic_order": "none"}, "run_times": {"this_property": ["Our DFT code, r²SCAN+rVV10 single point with Bader charges (10 atoms, 160 k-points): 11 s on 16 vCPUs (Intel Xeon)."]}}